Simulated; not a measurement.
{"formula": "Ba2WO3F4", "space_group": "Cc", "property": "a calculation that gave no result", "of": {"calculation": "a search for hops corrected by DFT", "settings": {"ion": "F", "by": "interstitial", "directions": 1}}, "method": {"name": "a search for hops corrected by DFT, for the crystal as relaxed in r²SCAN", "program": "UPET 0.3.1, and the DFT code"}, "notes": ["The remaining notes are on the crystal's structure and ground state.", "In a wide-gap oxide of Ti, V, Nb, Ta, Mo or W, the gap in r²SCAN is typically 0 to 15% below the measured edge of absorption, by our tests.", "With spin–orbit coupling a gap in r²SCAN is usually too narrow, so it needn't be nearer the real one than the gap without."], "structure": {"cell": {"a": 11.481, "b": 9.438, "c": 7.186, "beta": 126.06}, "sites": [["Ba", "4a", 0, 0.1181, 0], ["Ba", "4a", 0.2076, 0.3246, 0.6716], ["W", "4a", 0.3827, 0.031, 0.5483], ["O", "4a", 0.0583, 0.4077, 0.1783], ["O", "4a", 0.2833, 0.1835, 0.3929], ["O", "4a", 0.3674, 0.0607, 0.7919], ["F", "4a", 0.0022, 0.1507, 0.3785], ["F", "4a", 0.1886, 0.0834, 0.893], ["F", "4a", 0.32, 0.4628, 0.0567], ["F", "4a", 0.4619, 0.1664, 0.1905]], "relaxed_in": "r²SCAN", "starting_structure": "a calculated one from the Materials Project"}, "ground_state": {"method": "r²SCAN", "program": "dft", "energy_above_hull_meV_per_atom": 0, "magnetic_order": "none"}, "notes_on_the_results": {"notes": ["No barrier is given for interstitial F, since one candidate hop's saddle wasn't reached or wasn't sought, and the learned potential's rough energy halfway along it, 0.35 eV in this supercell, leaves open that this hop gives a lower path, once 0.31 eV is allowed for that energy's error. The search ran in the learned potential PET-MAD, in a supercell of 60 atoms that repeats every 9.3 Å, with the crystal's lattice held. The interstitial is made by adding F⁻, against a uniform background charge. As the potential relaxes it in this supercell, without DFT, the interstitial can rest in several forms. Form A is at (0.68, 0.16, 0.54), with 3 Ba at 2.61 to 2.98 Å, 2 O at 2.65 to 2.70 Å and 3 F at 2.48 to 2.83 Å. Form B, which is 0.53 eV higher, is spread out, with 3 F atoms off their sites in place of 2, whose sites span 3.21 Å. Form C, which is 0.63 eV higher, is a pair of F atoms 2.34 Å apart that share one F1 site. Form D, which is 0.69 eV higher, is a pair of F atoms 2.24 Å apart that share one F2 site. In r²SCAN, form A is the lowest, and form B is 0.57 eV higher. Energies are counted from the interstitial's lowest form, and the potential's values, in the same supercell, are in brackets. Those values, all of the potential's other figures below and the lengths of the hops come from structures that the potential relaxed and DFT didn't. The interstitial's hop calculated in r²SCAN is one from form A to form A, in which 2 atoms move together, by 3.60 and 1.91 Å, with its saddle at 0.54 eV (0.58). For the lowest interstitial and the saddle at 0.54 eV, DFT's energy is that of a structure which the potential relaxed and DFT didn't. The potential's own energies, on structures that it relaxed and DFT didn't, give 0.58 eV in this supercell. Taken as they stand, DFT's give a path along c at 0.54 eV. That figure is at best an upper limit, and doesn't count as a value. In the supercell the potential has 0.58 eV for the saddle that limits its own easiest path, and on the same structures, with no atom moved, a second potential, PET-OMat, has 0.57 eV."]}, "run_times": {"this_calculation": ["The learned potential PET-MAD, relaxations and nudged elastic bands for an interstitial's hops, then single points of the smaller cell in PET-OMat (61 atoms, at least 10 paths, minima and saddles relaxed again with 301 atoms): 2.4 h on 16 vCPUs (Intel Xeon).", "The learned potential PET-MAD, finite-difference Hessian to precondition DFT's steps, 3 runs (61 atoms): 39 to 51 s each on 4 vCPUs, summing to 2.3 min.", "r²SCAN single point, 4 runs (61 atoms, 1 k-point, charged cell): 13 to 33 s each on 4 vCPUs, summing to 74 s.", "Together these used 38 vCPU-hours."]}}